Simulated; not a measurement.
{"property": "formation energy and charge levels of a defect in a 2D semiconductor or insulator", "host": "monolayer MoSe₂ (2H)", "formula": "MoSe2", "defect": "C on a site of Se beside a vacancy on a site of Se across the layer", "symbol": "C_Se–v_Se(across)", "series": ["Atoms on a site of Se, beside a vacancy on a site of Se across the layer, in monolayer MoSe₂, with what is put in changing", "Monolayers with C on the site of an anion beside a vacancy on the site of an anion across the layer, with the host changing"], "method": "Plane-wave PAW DFT in our DFT code, on a free-standing monolayer that repeats only in its plane, with no symmetry and no vibrations. r²SCAN+rVV10 made 71 rough relaxations in a cell of 48 sites at one k-point, from different sites, remade bonds, random moves and net spins, and from the lowest neutral shapes among 120 relaxations in the learned potential PET-MAD and in another. r²SCAN+rVV10 relaxed the lowest few at each charge in the main cell of 108 sites at Γ, and HSE06, which has no dispersion here, relaxed the lowest few of those, and each charge's shape at the next. r²SCAN+rVV10 also tried HSE06's lowest. rev-vdW-DF2 relaxed only r²SCAN+rVV10's lowest, or failing that HSE06's. Each of these three functionals has its own lattice, which is held. Forces were brought under 0.025 eV/Å. The charges from −2 to +2 were tried. The screened hybrid is a single point on HSE06's structure. It is r²SCAN with a share of exact exchange that follows the sheet's calculated screening, from 6% at short range to 100% at long range. Spin–orbit coupling is only in the values that name it, which are single points with any moment along the normal. Each listed charge's lowest state in the main cell was tested by our DFT code's search for lower electronic states. A charged cell is corrected to a lone defect by our own form of the dielectric-slab correction (after Komsa and others, Phys. Rev. X 4, 031044), with r²SCAN+rVV10's static polarisabilities and the far atoms' potentials.", "lab_check_and_known_error": "This kind missed its lab check for levels, sites and ionisation energies, and passed it for the type of doping. The levels were measured by tunnelling in Mo and W dichalcogenides on substrates, while these sheets are free, and are themselves uncertain by 0.1 to 0.35 eV. With spin–orbit shifts added, HSE06's one-electron levels missed 21 measured depths by 0.30 eV on average (14% of the gap, against a mark of 10%), mostly by being shallower, and ordered 87% of clearly different pairs rightly. Its charge transition levels missed 12 by 0.29 eV (15%), the screened hybrid's by 0.27 (14%), and both ordered only 55% rightly. HSE06 had the measured type of doping in 24 of 26 cases, and the site, shape or spin in 10 of 14, some of them measured on thicker crystals, and two hosts' ionisation energies missed by 3% on average. Before doubtful measurements were set aside those were 25 of 29, 10 of 15 and, for three hosts, 6%. No formation energy was checked against a measurement. In r²SCAN+rVV10, and mostly in Mo and W dichalcogenides, a cell about twice as large moved formation energies and levels by 0.02 eV on average (under 1% of the mean energy or gap), though a shallow carrier's can move by 0.2. In that functional VASP repeated 49 formation energies to 0.02 eV on average (0.7% of their mean size), and 99 levels to under 0.01 eV (0.3% of the gap). In 59 cases from across this kind, a search with three times the starts found an HSE06 state that was over 0.1 eV lower (4% of a typical gap) at 10 of 195 charges, by up to 0.85 eV, though at none in a Mo or W dichalcogenide.", "definitions": "A defect counts as named while its guests stay near their sites and no other atom leaves its own by most of a bond. Other defects of the same atoms, such as swaps, weren't searched in full. Charge transition levels are thermodynamic, between the lowest shapes and spins found at each charge, and include the weakly screened energy of charging a sheet in vacuum. Of the band gaps, only the screened hybrid's and G₀W₀'s have that energy too, so a level just beyond another method's edge (a negative depth) can be inside a free sheet's gap. The screened hybrid's depths can be a few tenths of an eV too large, as its gap is mostly wider than G₀W₀'s and lacks spin–orbit coupling. A substrate or a dielectric would narrow the gap, and make donors and acceptors shallower. A carrier spreads over the cell if its mean weight on the outer half of the atoms is over 60% of that on all. A charge that is only such a carrier isn't counted, and a method that doesn't hold a charge has no value for its levels. A defect that is positive at mid-gap acts as a donor, and one that is negative as an acceptor, while a neutral one may still be a deep trap. There two charges are given where a level lies within 0.1 eV, and a neutral defect's spread carrier counts as given up. The screening length is 2π times the in-plane polarisability. One-electron levels are Kohn–Sham eigenvalues above that method's valence band, aligned by the far atoms with no charge correction. They're among the ten bands on either side of the last filled one, less those that spread over the cell. Without spin or spin–orbit coupling each holds two electrons. HSE06's solid reservoirs have r²SCAN+rVV10's cells, which are scaled to its own minimum unless they hold layers, chains or molecules. In a limit that is rich in one of the host's elements, the monolayer sets the other's, and no further compound is considered. A method in which the monolayer is unstable against its elements has no such limits. Heights count from the bent sheet, and nearest atoms are in Å from the defect's middle, with z along the normal. Moments are Hirshfeld's. A small v is a vacancy.", "notes": ["In HSE06 the level to the charge +2 lies well inside the valence band, and isn't listed."], "host_values": {"lattice_constants_Å": {"HSE06": [3.281], "r²SCAN+rVV10": [3.304], "rev-vdW-DF2": [3.304]}, "bonds_in_HSE06_Å": {"Mo–Se": [2.51]}, "band_gap_eV": {"HSE06": 1.98, "screened hybrid": 2.44, "r²SCAN+rVV10": 1.57, "rev-vdW-DF2": 1.49, "r²SCAN+rVV10 with spin–orbit coupling": 1.46, "G₀W₀ from r²SCAN, on HSE06's structure": 2.18}, "valence_band_from_the_vacuum_eV": {"HSE06": -5.72, "screened hybrid": -5.99, "r²SCAN+rVV10": -5.58, "rev-vdW-DF2": -5.53, "r²SCAN+rVV10 with spin–orbit coupling": -5.48}, "static_screening_length_in_r²SCAN+rVV10_Å": 49.5, "carriers_trapped_by_the_perfect_sheet": {"about": "In the same cells and methods, the sheet with no defect was searched for a pair of holes or of electrons that traps itself, from joined atoms and broken bonds, and in HSE06 for a single carrier, from a few distortions. A positive depth means that they are lower trapped than in the band, and a negative one that the state is metastable. No barrier to trapping was calculated, and none of this was checked against a measurement.", "states": [{"carriers": "an electron", "structure_in_HSE06": "No bond is made or broken. The largest moment is 0.53 μB, on Mo.", "transition": "(0/-1)", "below_the_conduction_band_eV": {"HSE06": -0.29, "screened hybrid": -0.07}}]}, "formation_energy_eV_per_formula_unit": {"HSE06": -2.31, "r²SCAN+rVV10": -2.05, "rev-vdW-DF2": -1.85}}, "formation_energy_when_neutral_eV": {"from graphite and solid Se (P3_121)": {"HSE06": 4.95, "r²SCAN+rVV10": 4.82, "rev-vdW-DF2": 4.59}, "on the two limits": "They are lower bounds, since a guest's own compounds with the host's elements may form first, which can raise them by several eV.", "Mo-rich, with C from graphite": {"HSE06": 2.64, "r²SCAN+rVV10": 2.78, "rev-vdW-DF2": 2.75}, "Se-rich, with C from graphite": {"HSE06": 4.95, "r²SCAN+rVV10": 4.82, "rev-vdW-DF2": 4.59}}, "energy_to_part_it_into_its_two_neutral_defects_eV": {"HSE06": 1.37, "r²SCAN+rVV10": 1.34, "rev-vdW-DF2": 1.17}, "charge_with_the_Fermi_level_at_mid_gap": {"HSE06": "0", "screened hybrid": "0", "r²SCAN+rVV10": "0", "rev-vdW-DF2": "0"}, "charges_stable_within_the_gap": {"HSE06": [0, -1], "screened hybrid": [1, 0, -1]}, "charge_transition_levels": [{"transition": "(+1/0)", "from_the_vacuum_eV": {"HSE06": -5.85, "screened hybrid": -5.83, "r²SCAN+rVV10": -5.8, "rev-vdW-DF2": -5.82, "r²SCAN+rVV10 with spin–orbit coupling": -5.78}, "above_the_valence_band_eV": {"HSE06": -0.13, "screened hybrid": 0.16, "r²SCAN+rVV10": -0.22, "rev-vdW-DF2": -0.28, "r²SCAN+rVV10 with spin–orbit coupling": -0.3}, "below_the_conduction_band_eV": {"HSE06": 2.1, "screened hybrid": 2.28, "r²SCAN+rVV10": 1.79, "rev-vdW-DF2": 1.78, "r²SCAN+rVV10 with spin–orbit coupling": 1.76}}, {"transition": "(0/-1)", "from_the_vacuum_eV": {"HSE06": -4.24, "screened hybrid": -4.24, "r²SCAN+rVV10": -4.25, "rev-vdW-DF2": -4.21, "r²SCAN+rVV10 with spin–orbit coupling": -4.25}, "above_the_valence_band_eV": {"HSE06": 1.49, "screened hybrid": 1.75, "r²SCAN+rVV10": 1.33, "rev-vdW-DF2": 1.32, "r²SCAN+rVV10 with spin–orbit coupling": 1.23}, "below_the_conduction_band_eV": {"HSE06": 0.49, "screened hybrid": 0.69, "r²SCAN+rVV10": 0.24, "rev-vdW-DF2": 0.17, "r²SCAN+rVV10 with spin–orbit coupling": 0.23}}, {"transition": "(-1/-2)", "from_the_vacuum_eV": {"HSE06": -3.44, "screened hybrid": -3.41, "r²SCAN+rVV10": -3.42, "rev-vdW-DF2": -3.33, "r²SCAN+rVV10 with spin–orbit coupling": -3.42}, "above_the_valence_band_eV": {"HSE06": 2.28, "screened hybrid": 2.57, "r²SCAN+rVV10": 2.16, "rev-vdW-DF2": 2.21, "r²SCAN+rVV10 with spin–orbit coupling": 2.06}, "below_the_conduction_band_eV": {"HSE06": -0.31, "screened hybrid": -0.14, "r²SCAN+rVV10": -0.59, "rev-vdW-DF2": -0.71, "r²SCAN+rVV10 with spin–orbit coupling": -0.6}, "notes_on_the_results": {"caution": ["In HSE06 and the screened hybrid the perfect sheet's own level for trapped electrons is deeper than this one or within 0.2 eV of it, so in this step the defect holds them little better, if at all."]}}], "agreement_of_the_methods": "HSE06, r²SCAN+rVV10 and rev-vdW-DF2 agree on the sign of the formation energy from the elements, and span 0.36 eV, or 7% of the largest. HSE06, screened hybrid, r²SCAN+rVV10 and rev-vdW-DF2 agree on its charge at mid-gap. From the vacuum, the 4 functionals' (+1/0) levels span 0.05 eV, or 3% of HSE06's gap. From the vacuum, the 4 functionals' (0/-1) levels span 0.04 eV, or 2% of HSE06's gap. From the vacuum, the 4 functionals' (-1/-2) levels span 0.11 eV, or 6% of HSE06's gap.", "states": [{"charge": 1, "method": "HSE06", "net_spin_μB": 1, "structure": "One C lies 1.20 Å inwards and 0.06 Å sideways from a site of Se, with 3 Mo at 1.91 and 1.96 (×2) Å. A site of Se is empty, and around it Mo–Mo is 3.18 and 3.31 (×2) Å, against 3.28 Å in the perfect sheet. The two sites are 3.30 Å apart, one above the other.", "largest_moments_μB": ["Mo 0.36", "Mo 0.34", "Mo 0.06", "Mo 0.06", "Mo -0.05"], "Bader_charges_e": ["C -1.24"], "one_electron_levels_in_the_gap_eV": {"HSE06": ["1.27: up, empty, 68% on Mo, 28% on Se", "1.35: up, empty, 69% on Mo, 27% on Se", "1.73: up, empty, 77% on Mo, 20% on Se", "1.77: up, empty, 78% on Mo, 20% on Se", "0.52: down, empty, 66% on Mo, 27% on Se, 7% on C", "1.33: down, empty, 68% on Mo, 28% on Se", "1.57: down, empty, 69% on Mo, 27% on Se"], "r²SCAN+rVV10 with spin–orbit coupling": ["0.14: empty", "0.76: empty", "0.83 (×2): empty", "0.99: empty", "1.28 (×2): empty"]}, "charge_correction_eV": 0.71, "nearest_atoms": ["C 0.00 -0.04 0.45", "Mo 0.00 -1.89 -0.03", "Mo 1.59 1.01 0.01", "Mo -1.59 1.01 0.01", "Se 3.21 0.04 1.65", "Se -3.22 0.04 1.64", "Se 3.22 0.04 -1.64", "Se -3.22 0.03 -1.64", "Se 1.59 -2.81 1.65", "Se -1.59 -2.81 1.65", "Se -1.64 2.84 1.68", "Se 1.64 2.84 1.68", "Se -1.62 2.85 -1.67", "Se 1.62 2.85 -1.67", "Se 1.63 -2.81 -1.68", "Se -1.63 -2.81 -1.68", "Mo 3.24 -1.87 0.00", "Mo -3.24 -1.87 0.00", "Mo 0.00 3.78 0.01"]}, {"charge": 0, "method": "HSE06", "net_spin_μB": 0, "structure": "One C lies 1.06 Å inwards from a site of Se, with 3 Mo at 1.95 Å. A site of Se is empty, and around it Mo–Mo is 3.21 Å, against 3.28 Å in the perfect sheet. The two sites are 3.30 Å apart, one above the other.", "Bader_charges_e": ["C -1.21"], "one_electron_levels_in_the_gap_eV": {"HSE06": ["1.60 (×2): empty, 69% on Mo, 28% on Se"], "r²SCAN+rVV10 with spin–orbit coupling": ["1.05 (×4): empty"]}, "nearest_atoms": ["C 0.00 0.00 0.58", "Mo 0.00 -1.85 -0.02", "Mo -1.60 0.93 -0.02", "Mo 1.60 0.93 -0.02", "Se -3.22 0.03 1.65", "Se -1.63 2.77 1.65", "Se 1.59 -2.80 1.65", "Se 3.22 0.03 1.65", "Se 1.63 2.77 1.65", "Se -1.59 -2.80 1.65", "Se 1.62 2.81 -1.67", "Se -3.24 0.00 -1.67", "Se -1.62 2.81 -1.67", "Se 1.62 -2.81 -1.67", "Se 3.24 0.00 -1.67", "Se -1.62 -2.81 -1.67", "Mo 3.24 -1.87 0.00", "Mo -3.24 -1.87 0.00", "Mo 0.00 3.75 0.00"]}, {"charge": -1, "method": "HSE06", "net_spin_μB": 1, "structure": "One C lies 1.04 Å inwards from a site of Se, with 3 Mo at 1.96 Å. A site of Se is empty, and around it Mo–Mo is 3.18 (×2) and 3.31 Å, against 3.28 Å in the perfect sheet. The two sites are 3.30 Å apart, one above the other.", "largest_moments_μB": ["Mo 0.60", "Mo 0.59", "Mo -0.16", "Mo -0.05"], "Bader_charges_e": ["C -1.19"], "one_electron_levels_in_the_gap_eV": {"HSE06": ["0.15: up, filled, 69% on Mo, 26% on Se, 5% on C", "0.76: up, filled, 66% on Mo, 31% on Se", "1.77: up, empty, 72% on Mo, 25% on Se", "0.14: down, filled, 68% on Mo, 26% on Se, 6% on C", "0.25: down, filled, 67% on Mo, 28% on Se, 5% on C", "1.92: down, empty, 75% on Mo, 23% on Se"], "r²SCAN+rVV10 with spin–orbit coupling": ["0.10: filled", "0.14: filled", "0.21: filled", "0.81: filled", "1.25: empty", "1.38: empty"]}, "charge_correction_eV": 0.72, "nearest_atoms": ["C 0.00 0.02 0.61", "Mo 0.00 -1.82 -0.03", "Mo 1.65 0.89 0.02", "Mo -1.66 0.89 0.03", "Se 1.58 -2.81 1.64", "Se -1.58 -2.81 1.64", "Se -1.62 -2.81 -1.67", "Se 1.62 -2.81 -1.67", "Se 1.63 2.76 -1.65", "Se -1.63 2.76 -1.65", "Se 1.62 2.78 1.67", "Se -1.62 2.78 1.67", "Se 3.26 -0.02 1.68", "Se 3.26 -0.03 -1.67", "Se -3.26 -0.03 -1.66", "Se -3.26 -0.02 1.68", "Mo 0.00 3.74 0.00", "Mo -3.26 -1.90 0.01", "Mo 3.26 -1.90 0.01"]}, {"charge": -2, "method": "HSE06", "net_spin_μB": 2, "structure": "One C lies 1.07 Å inwards from a site of Se, with 3 Mo at 1.97 Å. A site of Se is empty, and around it Mo–Mo is 3.27 Å, against 3.28 Å in the perfect sheet. The two sites are 3.30 Å apart, one above the other.", "largest_moments_μB": ["Mo 0.80", "Mo 0.80", "Mo 0.80", "Mo -0.20", "Mo -0.20", "Mo -0.20", "C -0.08"], "Bader_charges_e": ["C -1.19"], "one_electron_levels_in_the_gap_eV": {"HSE06": ["0.21 (×2): up, filled, 69% on Mo, 26% on Se", "0.91 (×2): up, filled, 67% on Mo, 29% on Se", "0.11: down, filled, 66% on Mo, 31% on Se", "0.45 (×2): down, filled, 66% on Mo, 28% on Se, 6% on C"], "r²SCAN+rVV10 with spin–orbit coupling": ["0.07: filled", "0.17: filled", "0.25: filled", "0.36: filled", "0.41: filled", "0.99 (×2): filled"]}, "charge_correction_eV": 2.9, "nearest_atoms": ["C 0.00 0.00 0.59", "Mo 0.00 -1.89 0.03", "Mo -1.63 0.94 0.03", "Mo 1.63 0.94 0.03", "Se -1.62 2.80 -1.66", "Se 1.62 -2.80 -1.66", "Se 3.23 0.00 -1.66", "Se 1.62 2.80 -1.66", "Se -3.23 0.00 -1.66", "Se -1.62 -2.80 -1.66", "Se -1.62 2.82 1.68", "Se 1.63 -2.81 1.68", "Se 3.25 -0.01 1.68", "Se 1.62 2.82 1.68", "Se -3.25 -0.01 1.68", "Se -1.63 -2.81 1.68", "Mo 3.27 -1.89 0.00", "Mo 0.00 3.78 0.00", "Mo -3.27 -1.89 0.00"], "next_states_found": [{"higher_by_eV": {"HSE06": 0.26}, "net_spin_μB": 0, "structure": "One C lies 1.05 Å inwards from a site of Se, with 3 Mo at 1.96 (×2) and 2.00 Å. A site of Se is empty, and around it Mo–Mo is 3.26 Å, against 3.28 Å in the perfect sheet. The two sites are 3.30 Å apart, one above the other. Its moments are opposed (a broken-symmetry state), so this isn't a true gap between multiplets."}]}], "run_times": ["r²SCAN+rVV10 single point in our DFT code (48 atoms): 16 s on 4 vCPUs (AMD EPYC).", "r²SCAN+rVV10 rough relaxations of the search, up to eight in turn, in our DFT code, 20 runs (47 atoms): 47 to 1,121 s each on 4 vCPUs (AMD EPYC 9755).", "relaxations with a learned potential, and not DFT (47 atoms): 4 s on one shared H100.", "relaxations with the learned potential PET-MAD, and not DFT (47 atoms): 78 s on 16 vCPUs (Intel Xeon).", "r²SCAN+rVV10 single point in our DFT code, 7 runs (107 to 108 atoms): 37 to 161 s each on 16 vCPUs (AMD EPYC, AMD EPYC 9755, Intel Xeon 6975P-C).", "r²SCAN+rVV10 relaxation in our DFT code, 10 runs (107 atoms): 119 to 597 s each on 16 vCPUs (AMD EPYC 9755, Intel Xeon 6975P-C).", "HSE06 single point in our DFT code (108 atoms): 18 s on one H200.", "HSE06 relaxation in our DFT code, 8 runs (107 atoms): 13 to 27 s each on one H100.", "HSE06 search for a lower electronic state in our DFT code, 5 runs (107 atoms): 45 to 70 s each on one H100.", "r²SCAN+rVV10 search for a lower electronic state in our DFT code, 5 runs (107 atoms): 490 to 719 s each on 16 vCPUs (AMD EPYC 9755, Intel Xeon Platinum 8375C).", "screened hybrid single point in our DFT code (108 atoms): 23 s on one H200.", "screened hybrid single point with a search for a lower electronic state in our DFT code, 5 runs (107 atoms): 42 to 136 s each on one H100.", "rev-vdW-DF2 single point in our DFT code (108 atoms): 30 s on 16 vCPUs (AMD EPYC).", "rev-vdW-DF2 relaxation with a search for a lower electronic state in our DFT code, 5 runs (107 atoms): 97 to 341 s each on 16 vCPUs (AMD EPYC 9755).", "r²SCAN+rVV10 spin–orbit single point in our DFT code (108 atoms): 14 s on one H200.", "r²SCAN+rVV10 spin–orbit single point with a search for a lower electronic state in our DFT code, 5 runs (107 atoms): 21 to 54 s each on one H100."]}